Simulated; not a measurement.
{"formula": "Cu2ZnZrS4", "space_group": "I-42m", "property": "band gap", "method": {"name": "HSE06, without phonons or spin–orbit coupling, but for the values that name the coupling", "program": "dft", "known_error": "In our tests on nine compounds of Cu with an early transition metal, HSE06 was usually too wide, by 0.3 eV on average, and in two such oxides of Ag it was within 0.25."}, "notes": ["Coordinates of k are in the reciprocal axes of the conventional cell."], "values": {"band_gap_eV": 2.14, "gap_type": "direct", "valence_top_at": "zone-boundary point k = (0, 0, 1)", "conduction_bottom_at": "zone-boundary point k = (0, 0, 1)", "least_direct_gap_eV": 2.14, "band_gap_with_spin_orbit_eV": 2.1}, "structure": {"cell": {"a": 5.475, "c": 10.6}, "sites": [["Cu", "4d", 0, 0.5, 0.25], ["Zn", "2a", 0, 0, 0], ["Zr", "2b", 0, 0, 0.5], ["S", "8i", 0.2421, 0.2421, 0.1317]], "relaxed_in": "r²SCAN", "starting_structure": "a calculated one from the Alexandria database"}, "ground_state": {"method": "r²SCAN", "program": "dft", "energy_above_hull_meV_per_atom": 68, "band_gap_eV": 1.27, "magnetic_order": "none"}, "notes_on_the_results": {"notes": ["The gap with spin–orbit coupling is HSE06's, less the 0.04 eV that the coupling takes from the gap in r²SCAN on this structure."]}, "run_times": {"this_property": ["HSE06 single point with band energies (8 atoms, 5×5×5 k-mesh, bands at 6 k-points): 40 s on 16 vCPUs (AMD EPYC).", "r²SCAN+SOC single point with band energies (8 atoms, 75 k-points, with a search for the band edges over many further k-points): 15 s on 16 vCPUs (AMD EPYC).", "Together these used 15 vCPU-minutes.", "Of these, the runs added for a study of the band edges with spin–orbit coupling (methods run: r²SCAN+SOC) used 4.0 vCPU-minutes.", "A calculation may also rest on runs that weren't added for it."]}}